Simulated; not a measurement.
{"formula": "Sc4GeTe4", "space_group": "C2/m", "property": "optical response and colour of a metal", "method": {"name": "r²SCAN+rVV10", "program": "dft", "known_error": "In our tests on 21 metals, its reflectance near 633 nm missed the measured one by 4 percentage points in the median, but by 19 to 28 in copper, TiN and AuAl₂, and in an earlier test by 38 in VN."}, "notes": ["The spectrum is that of independent particles, without local fields or spin–orbit coupling. The free electrons' damping isn't calculated, but taken as 0.1 eV. The transitions between bands are smeared by 0.1 eV, and their lifetimes, which would smooth peaks and dips, are left out.", "A reflectance is a flat surface's at normal incidence, and the colour is that of its mirror reflection in daylight. They and ε are means over polarisations. The film is free-standing and has that mean ε, and the sunlight is AM1.5G. The sphere is far smaller than the wavelength, and a value for a range is a mean over photon energy."], "values": {"unscreened_plasma_energy_of_free_electrons_eV": null, "polarisation_of_plasmon_and_onset": "none, as they are those of the mean ε", "lowest_plasmon_eV": null, "interband_onset_eV": null, "reflectance_percent": {"450 nm": 38, "550 nm": 40, "633 nm": 43, "650 nm": 44}, "permittivity_at_633_nm": {"ε1": 7.9, "ε2": 14}, "interband_ε2": {"0.5 eV": 0.52, "0.75 eV": 1.9, "1 eV": 3.4, "1.25 eV": 12, "1.5 eV": 15, "2 eV": 14, "3 eV": 10, "5 eV": 6.9}, "colour_CIELAB": {"L*": 70, "a*": 2, "b*": 2, "C*": 3}, "sunlight_absorbed_by_an_opaque_piece_percent": 59, "daylight_through_a_10_nm_film_percent": 34, "width_of_hyperbolic_range_eV": 0.0, "absorption_of_a_small_sphere_in_water_um2_per_um3": {"400 to 700 nm": 14, "700 to 1350 nm": 3.0}, "mean_interband_ε2_from_800_to_2500_nm": 6.6}, "structure": {"cell": {"a": 13.596, "b": 4.059, "c": 10.013, "beta": 120.19}, "sites": [["Sc", "4i", 0.1911, 0, 0.2891], ["Sc", "4i", 0.4105, 0, 0.0923], ["Ge", "2a", 0, 0, 0], ["Te", "4i", 0.1949, 0, 0.799], ["Te", "4i", 0.3987, 0, 0.5968]], "relaxed_in": "r²SCAN+rVV10", "starting_structure": "a calculated one from the Alexandria database"}, "ground_state": {"method": "r²SCAN+rVV10", "program": "dft", "energy_above_hull_meV_per_atom": 3, "magnetic_order": "none"}, "notes_on_the_results": {"notes": ["In this method it is a semimetal, whose few free carriers depend on how the Fermi level is smeared. Their plasma energy comes out about 1.2 eV (1.2 at 53° from c, 1.2 along b and 1.1 at 23° from a), which is too rough to count as a value, and the plasmon gets none either.", "Up to 8 eV, the mean ε₂ of the transitions between bands has a local peak of 15 at 1.8 eV. It is already over 1 at 0.3 eV, the lowest energy that is looked at, so no onset is given. But it falls under 1 higher up. Counting only energies below 5 eV, it stays there longest from 0.39 eV, and that stretch ends at 0.58 eV.", "At 633 nm, depending on the polarisation, the reflectance runs from 40 to 46%, a contrast of 6 points.", "The absorption of a small sphere of it in water has no strong, clear peak between 0.5 and 5 eV, but rises to 55 μm² per μm³ by 5 eV. The sphere's plasmon needs ε₁ near −3.5 and a small ε₂.", "From 6.13 eV to 6.71 eV, ε₁ is negative for one polarisation and positive for another, and that is the widest of several such stretches. But to count as hyperbolic it has to be larger in size than ε₂ in both, and no such range is 0.05 eV wide. Within that stretch it comes nearest at 6.60 eV, where ε is −0.19 + 5.4i along b and 0.53 + 6.0i at 27° from a.", "The remaining notes are on the crystal's structure and ground state.", "Spin–orbit coupling takes the ground state's density of states at the Fermi level from 0.09 to 0.12 per eV per atom."]}, "run_times": {"this_property": ["r²SCAN+rVV10 single point with independent-particle optics (9 atoms, 288 k-points, 86 empty bands): 22 min on 16 vCPUs (AMD EPYC)."]}}